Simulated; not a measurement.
{"formula": "Pd8Au", "space_group": "I4/mmm", "property": "electric field gradients and quadrupole couplings", "method": {"name": "r²SCAN", "program": "our DFT code", "known_error": "These runs use our DFT code's usual PAW data, as the ground state did."}, "notes": ["The gradients are for atoms at rest. Vzz is the tensor's principal value of largest size. A coupling is the size of eQVzz/h, for the isotope's tabulated quadrupole moment Q (Stone, IAEA, INDC(NDS)-0833, 2021). A site's number counts its element's sites in the structure's order.", "Spin–orbit coupling is left out, which can move the gradients at and beside Au. In our tests it moved some heavy elements' by next to nothing, and Bi's in Bi₂Se₃ by over half.", "The gradients are those of the magnetic state, whose order, uneven filling of the orbitals or slight distortion can give a site a gradient or an asymmetry that the structure's symmetry forbids. Where it makes a site's atoms differ, the largest is given. An NQR line leaves out the hyperfine field of that order, which would split it."], "caution": "Some of these results are doubtful; see the notes after them.", "structure": {"cell": {"a": 8.348, "c": 3.935}, "sites": [["Pd", "8h", 0.3318, 0.3318, 0], ["Pd", "8i", 0.3349, 0, 0], ["Au", "2a", 0, 0, 0]], "relaxed_in": "r²SCAN", "starting_structure": "a calculated one from the Alexandria database"}, "values": {"sites": {"Pd1": {"Vzz_1e21_V_per_m2": 1.19, "asymmetry": 0.07, "isotope": "105Pd", "quadrupole_coupling_size_MHz": 18.9, "highest_NQR_line_MHz": 5.67}, "Pd2": {"Vzz_1e21_V_per_m2": -1.38, "asymmetry": 0.13, "isotope": "105Pd", "quadrupole_coupling_size_MHz": 22.0, "highest_NQR_line_MHz": 6.59}, "Au": {"Vzz_1e21_V_per_m2": 0.29, "asymmetry": 0.0, "Vzz_axis": "along c", "isotope": "197Au", "quadrupole_coupling_size_MHz": 3.88, "highest_NQR_line_MHz": 1.94}}}, "ground_state": {"method": "r²SCAN", "program": "our DFT code", "energy_above_hull_meV_per_atom": 7, "magnetic_order": "ferromagnetic"}, "notes_on_the_results": {"notes": ["By Löwdin's projections in our DFT code, Au's d orbitals hold 9.69 electrons, and dxy + dx²−y² − (dxz + dyz)/2 − dz² is 0.00, with z along the axis of Vzz. These counts move charge from anions to cations, so they compare only between sites with like neighbours, and to about 0.03 electron. A positive imbalance makes Vzz more positive, but uneven p orbitals, which aren't counted, often outweigh it.", "The gradient at Pd1 and Pd2 is what is left of large parts that cancel. In our repeats of gradients over 0.3 × 10²¹ V/m² that passed our other checks, our DFT code's and VASP's sizes differed by over a quarter at 3 of 36 sites of Pd.", "The gradient at Au is less sure than the known error says. Those of linear gold(I) were 11 to 38% too small, and those of square-planar gold(III) up to 1.9 mm/s off, most of all where the measured one is near zero.", "At Pd1 and Pd2, a coarser mesh of k-points may change the gradient by up to a quarter, or by 0.04 × 10²¹ V/m² where it is small.", "The remaining notes are on the crystal's structure and ground state.", "DFT often gives a metal weak moments that the real one lacks, so this one's may not be real."]}, "run_times": {"this_property": ["Our DFT code, r²SCAN single point with electric field gradients, 3 runs (9 atoms, 3,000 k-points, spin-polarised): 45 to 89 s each on 16 vCPUs (Intel Xeon), summing to 3.3 min.", "Our DFT code, r²SCAN search for the lowest filling of the orbitals with electric field gradients (9 atoms, 3,000 k-points, spin-polarised): 2.6 min on 16 vCPUs (Intel Xeon).", "Our DFT code, r²SCAN single point with electric field gradients on a coarser k-mesh as a check, 3 runs (9 atoms, 1,440 k-points, spin-polarised): 93 s to 3.6 min each on 4 vCPUs (Intel Xeon), summing to 6.8 min.", "Our DFT code, r²SCAN search for the lowest filling of the orbitals with electric field gradients on a coarser k-mesh as a check (9 atoms, 1,440 k-points, spin-polarised): 5.8 min on 4 vCPUs (Intel Xeon).", "Our DFT code, r²SCAN single point (9 atoms, 648 k-points, spin-polarised): 97 s on 4 vCPUs (AMD EPYC).", "Together these used 2.5 vCPU-hours."]}}